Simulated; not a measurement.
{"material": "amorphous Si₆₇Ti₂₀Li₁₃ oxide", "nominal_atomic_percent": {"Li": 4.63, "O": 64.35, "Si": 23.89, "Ti": 7.13}, "how_its_cells_were_made": "The learned potential PET-MAD-S 1.6 cooled 6 melts of about 99 atoms (starting temperature 4100 to 4500 K) at 110 to 120 K/ps, with its pressure corrected to DFT's, to 45% of their starting temperature, and then to 300 K in a few ps. VASP, in r²SCAN+rVV10 without spin, then relaxed each glass's atoms and volume at 0 K. Springs kept the hot anions from pairing. So fast a quench leaves more disorder than a real glass has, and the composition may really crystallise or unmix.", "cell": "Number 5 of 6. One cell's values scatter about the glass's.", "atoms_in_the_cell": {"Li": 4, "O": 62, "Si": 23, "Ti": 7}, "structure": {"method": "A learned potential's quench, last relaxed in r²SCAN+rVV10 by our DFT code.", "cubic_cell_side_angstrom": 10.863, "positions_angstrom": {"Li": [[2.99, 9.89, 7.65], [9.28, 9.87, 4.38], [6.11, 6.0, 9.46], [10.77, 8.71, 2.72]], "O": [[6.43, 8.33, 2.61], [1.67, 7.65, 0.65], [6.34, 1.56, 9.08], [10.83, 8.89, 4.59], [3.93, 0.85, 0.49], [7.55, 7.26, 8.54], [4.1, 3.56, 1.09], [2.29, 7.6, 4.0], [10.36, 0.33, 5.86], [0.65, 4.87, 0.37], [8.42, 0.74, 0.32], [7.72, 6.54, 5.99], [5.66, 10.85, 7.12], [5.0, 7.62, 4.54], [4.08, 0.07, 8.87], [9.63, 5.22, 4.84], [9.79, 5.69, 7.4], [1.18, 9.72, 7.09], [10.06, 1.61, 2.21], [6.19, 2.58, 4.28], [4.19, 1.23, 5.31], [0.3, 6.37, 2.9], [4.12, 3.86, 5.22], [3.49, 1.6, 2.9], [0.59, 2.21, 4.39], [1.06, 2.7, 8.83], [7.08, 7.05, 0.13], [3.92, 6.28, 0.17], [10.65, 0.42, 8.95], [5.57, 5.56, 2.04], [9.4, 9.93, 2.38], [5.5, 7.52, 7.15], [3.94, 8.11, 2.04], [3.72, 2.31, 8.16], [5.77, 2.46, 6.91], [1.76, 1.53, 6.63], [4.47, 10.09, 3.6], [6.92, 4.39, 9.1], [1.83, 5.02, 4.61], [8.34, 9.27, 10.04], [1.82, 2.33, 1.08], [10.31, 3.97, 2.73], [3.35, 8.81, 6.2], [0.91, 6.62, 8.89], [9.16, 2.55, 8.33], [5.98, 10.23, 10.58], [3.63, 9.05, 10.53], [0.93, 7.05, 6.33], [7.45, 9.01, 6.3], [2.01, 0.01, 4.53], [8.21, 10.83, 7.89], [9.96, 8.33, 7.82], [8.8, 2.52, 4.38], [7.56, 0.95, 2.72], [3.6, 6.15, 6.26], [7.9, 4.0, 6.49], [10.16, 2.52, 10.62], [9.6, 7.02, 10.49], [2.19, 4.11, 7.04], [8.56, 6.08, 2.54], [2.84, 5.51, 2.36], [7.54, 0.44, 5.28]], "Si": [[3.54, 0.47, 4.06], [4.1, 5.17, 1.41], [7.17, 10.56, 6.68], [7.1, 7.6, 7.01], [4.4, 10.49, 10.38], [5.05, 1.26, 8.07], [8.86, 0.44, 1.85], [2.22, 2.65, 7.7], [5.07, 2.6, 5.44], [7.47, 1.62, 4.18], [0.92, 0.95, 5.4], [4.32, 7.57, 6.02], [10.46, 2.03, 9.09], [3.29, 7.78, 0.61], [10.81, 6.95, 7.59], [8.75, 5.3, 6.21], [9.85, 5.5, 3.29], [4.92, 8.57, 3.23], [10.14, 2.53, 3.55], [8.22, 7.7, 9.97], [1.86, 6.17, 3.47], [2.92, 4.8, 5.79], [3.39, 2.1, 1.36]], "Ti": [[1.44, 8.56, 5.44], [7.51, 0.03, 9.82], [7.39, 3.15, 8.08], [10.39, 10.16, 7.53], [0.29, 3.23, 0.98], [0.48, 6.56, 10.6], [6.94, 6.74, 1.92]]}}, "density": {"method": "The volume that VASP's r²SCAN+rVV10 gave after the learned potential's quench.", "known_error": "It was 4% from the measured density (root mean square) in 45 oxide glasses and dense films.", "g_per_cm3": 2.59}, "thermal_conductivity": {"method": "Calculated by the harmonic theory of Allen and Feldman, in r²SCAN+rVV10 without spin, by our plane-wave PAW DFT code. That relaxed the cell's atoms again at its volume, to 0.003 eV/Å, and found its force constants by perturbation theory, at 500 eV and Γ. They were interpolated to 4×4×4 wavevectors, with the long-ranged forces of the Born charges. A mode's diffusivity sums its couplings to the others by the heat flux, and we gave that sum's delta function a Gaussian's standard deviation of 1.5 meV, which is four spacings of the lower half of the modes. The modes have Bose–Einstein statistics, and the structure is frozen at every temperature. Anharmonicity, the long free paths of sound waves, any electrons' heat and a film's interfaces are left out.", "known_error": "It usually reads low, and it failed its check on films. For about 55 bulk oxide glasses at room temperature, it gave a median 0.8 of the measured value, and 0.65 to 1.1 for eight in ten. About a quarter of those were measured as diffusivities, which we multiplied by our own heat capacities. For 19 oxide and nitride films the median was 0.8 too, but that range was 0.5 to 1.6, and it predicted the changes between one laboratory's films no better than assuming none. In–Zn and In–Ga–Zn oxides read 0.45 to 0.75, and no oxide of Hf or Zr could be checked. Other temperatures are nearly unchecked, and the cold values can be much lower still, as Si₃N₄'s was at 100 K.", "at_300_k_w_per_m_k": 0.959, "along_x_y_and_z_at_300_k_w_per_m_k": [0.984, 1.06, 0.839], "by_temperature_w_per_m_k": {"100 K": 0.473, "150 K": 0.663, "200 K": 0.794, "250 K": 0.888, "300 K": 0.959, "400 K": 1.06, "500 K": 1.12, "600 K": 1.16}}, "dielectric_response": {"method": "Perturbation theory in r²SCAN+rVV10 by our DFT code, on a shifted 2×2×2 mesh, with the ions' part from the harmonic modes at Γ. One soft mode can dominate that part in a cell.", "known_error": "These weren't themselves checked against measurements. In 356 oxide cells both constants were a median 2% above those of a method in VASP, whose static constant erred by about 25% against measured oxides. That one was 1.6 to 1.8 times too high for five of nine films with much La or Zr, and only 0.4 to 0.6 of the four highest measured constants, those of Nb₂O₅, SrTa₂O₆, LaLuO₃ and a bismuth borate.", "electronic_dielectric_constant": 2.69, "static_dielectric_constant": 6.28, "mean_born_charges_e": {"Li": 1.13, "O": -1.81, "Si": 3.48, "Ti": 3.97}}, "run_times": ["r²SCAN+rVV10 relaxation, perturbation theory with a field and Allen–Feldman sums in our DFT code (96 atoms): 349 s on 16 vCPUs (Intel Xeon)."]}